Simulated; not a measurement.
{"property": "energy of a planar fault", "host": "InP", "host_structure": "zinc-blende", "fault": "intrinsic stacking fault on (1 1 1)", "condition": "−3% of normal strain", "series": ["The intrinsic stacking fault on (1 1 1) in zinc-blende InP, by normal strain"], "definition": "The energy is the excess over the perfect crystal, for each unit of the fault's area. The strain lies along the normal, with the plane's lattice held. Every functional's energy is at r²SCAN's constant normal stress, and counts the work done against that, which is most of the strain's effect, so their agreement on it says little.", "method": "r²SCAN, with plane waves and PAW, in a periodic cell of 28 atoms with no vacuum, and one fault in its 46 Å. The stacking defines the structure, so none was searched for. The atoms and the cell relaxed along the normal, keeping the threefold symmetry. The plane waves faded out smoothly about a cutoff of 360 eV, with Gaussian smearing of 0.01 eV, and energies are taken to zero width. It was relaxed on 7×7×1 k-points, and its energy is on 11×11×1. The DFT code's search for lower electronic states ran on each final structure, and included magnetic ones. HSE06, PBEsol and LDA repeated it as single points on r²SCAN's structures, at 300, 300 and 300 eV. The structures were scaled by 0.995 for PBEsol and 0.987 for LDA, which brings the pure host to that functional's own volume. HSE06 took the coarser mesh, and its energies add r²SCAN's change from that to the finer one. TASK gave band edges alone. There is no spin–orbit coupling, and no vibration or temperature. Neighbours are listed out to 3.12 Å, or to 1.22 times the nearest one's distance if that is more.", "known_errors": "Against measured intrinsic, I2 and single Shockley faults in 20 semiconductors, the median error was 10% (6 mJ/m²) in r²SCAN, 11% in HSE06, 18% in PBEsol and 29% in LDA. r²SCAN missed by a factor of 1.7 to 4.6 in ZnO, where it was low, and in GaN, InN, BeO, ZnS and ZnSe, where it was high. Other stackings' energies weren't checked. Cells half as long again moved 14 faults' energies by 1.2 mJ/m² (0.5%) on average, and at most by 9 (2.5%). The effect of strain or of carriers hasn't been checked against measurements.", "fault_energy_mJ_per_m2": {"r2SCAN": 28.8, "HSE06": 23.9, "PBEsol": 27.3, "LDA": 31.3}, "agreement": "The methods agree on the sign. They span 7.4, or 27% of their mean size.", "band_edges": {"about": "These are one-electron levels of the repeated cell, with no exciton. Each shift is from the perfect crystal's edge, aligned by the atoms' potentials midway between faults, and a narrowing over the gap means that the bands overlap. r²SCAN looked for the edges at the crystal's valleys and along lines of the plane's zone, and the other functionals took its best k-points, which are in the cell's first two reciprocal vectors. A share is a level's within 4 Å of a fault's middle, where 21% of the atoms lie. A level that the fault binds weakly or repels depends on the faults' spacing, and on the field that their steps of potential leave between them. A shift away from the gap comes from the repetition, and a lone fault has none. Against 12 measured falls of an exciton's energy at stacking faults, HSE06's narrowing had a median error of 23% (0.03 eV). It was within 15% for six of seven faults in 4H-SiC and 78% too large for the (4,1) fault, and 31 to 52% too small in GaN, ZnO and GaAs. Other boundaries' levels weren't checked. Cells half as long again moved five narrowings by 0.02 eV (14%) on average, and more than doubled 3C-SiC's, which is polar.", "HSE06": {"perfect_gap_eV": 1.378, "narrowing_eV": -0.026, "last_filled_level": {"shift_eV": -0.009, "share_near_a_fault": 0.2, "k_in_the_plane": [0.0, 0.0]}, "first_empty_level": {"shift_eV": 0.017, "share_near_a_fault": 0.17, "k_in_the_plane": [0.0, 0.0]}}, "r2SCAN": {"perfect_gap_eV": 1.05, "narrowing_eV": -0.025, "last_filled_level": {"shift_eV": -0.009, "share_near_a_fault": 0.2, "k_in_the_plane": [0.0, 0.0]}, "first_empty_level": {"shift_eV": 0.016, "share_near_a_fault": 0.17, "k_in_the_plane": [0.0, 0.0]}}, "TASK": {"perfect_gap_eV": 1.834, "narrowing_eV": -0.022, "last_filled_level": {"shift_eV": -0.009, "share_near_a_fault": 0.2, "k_in_the_plane": [0.0, 0.0]}, "first_empty_level": {"shift_eV": 0.014, "share_near_a_fault": 0.32, "k_in_the_plane": [0.0, 0.0]}}, "agreement_on_the_narrowing": "The methods agree on the sign. They span 0.004, or 16% of their mean size."}, "rise_in_an_electron's_potential_energy_across_the_fault_towards_the_cation_face_eV": {"r2SCAN": 0.037, "HSE06": 0.045, "PBEsol": 0.029, "LDA": 0.021}, "at_the_fault_r2SCAN": {"energy_for_each_cell_of_the_plane_meV": 27.2, "area_of_that_cell_ang2": 15.11, "on_the_coarser_mesh_mJ_per_m2": 28.7, "expansion_along_the_normal_ang": 0.026, "layers_by_cubic_or_hexagonal_stacking": "cccccchhcccccc", "nearest_inequivalent_atoms": [{"element": "P", "height_ang": -3.72, "stacking": "cubic", "neighbours_ang": "1 In at 2.518, 3 In at 2.540", "bader_charge_e": -0.98}, {"element": "In", "height_ang": -2.92, "stacking": "hexagonal", "neighbours_ang": "1 P at 2.525, 3 P at 2.540", "bader_charge_e": 0.98}, {"element": "P", "height_ang": -0.4, "stacking": "hexagonal", "neighbours_ang": "1 In at 2.525, 3 In at 2.540", "bader_charge_e": -0.99}, {"element": "In", "height_ang": 0.4, "stacking": "hexagonal", "neighbours_ang": "1 P at 2.526, 3 P at 2.540", "bader_charge_e": 0.99}, {"element": "P", "height_ang": 2.92, "stacking": "hexagonal", "neighbours_ang": "1 In at 2.526, 3 In at 2.537", "bader_charge_e": -0.98}, {"element": "In", "height_ang": 3.71, "stacking": "cubic", "neighbours_ang": "1 P at 2.519, 3 P at 2.537", "bader_charge_e": 0.98}]}, "perfect_crystal_r2SCAN": {"space_group": "F-43m (216)", "unstrained_cell_to_which_the_indices_refer": {"a_ang": 5.907, "b_ang": 5.907, "c_ang": 5.907, "alpha": 90.0, "beta": 90.0, "gamma": 90.0}, "bulk_modulus_at_fixed_shape_and_sites_GPa": 68, "unstrained_gap_eV": 1.03, "stress_xx_yy_zz_GPa_tension_positive": [-1.3, -1.3, -4.0], "atoms": [{"element": "P", "neighbours_ang": "1 In at 2.519, 3 In at 2.537", "bader_charge_e": -0.98}, {"element": "In", "neighbours_ang": "1 P at 2.519, 3 P at 2.537", "bader_charge_e": 0.98}]}, "structure_r2SCAN": {"space_group": "P3m1 (156)", "cell_ang": [[4.177, 0.0, 0.0], [2.088, 3.617, 0.0], [0.0, 0.0, 46.338]], "atoms_ang": ["In 0.000 0.000 -0.013", "P 0.000 0.000 2.506", "In 4.177 2.411 3.295", "P 4.177 2.411 5.813", "In 2.088 1.206 6.603", "P 2.088 1.206 9.121", "In 0.000 0.000 9.910", "P 0.000 0.000 12.429", "In 4.177 2.411 13.218", "P 4.177 2.411 15.737", "In 2.088 1.206 16.526", "P 2.088 1.206 19.044", "In 0.000 0.000 19.841", "P 0.000 0.000 22.366", "In 2.088 1.206 23.163", "P 2.088 1.206 25.688", "In 0.000 0.000 26.477", "P 0.000 0.000 28.996", "In 4.177 2.411 29.785", "P 4.177 2.411 32.304", "In 2.088 1.206 33.093", "P 2.088 1.206 35.612", "In 0.000 0.000 36.401", "P 0.000 0.000 38.920", "In 4.177 2.411 39.709", "P 4.177 2.411 42.228", "In 2.088 1.206 43.017", "P 2.088 1.206 45.536"]}, "run_times": ["r²SCAN relaxation of the perfect crystal, in the DFT code (2 atoms): 7 s on 8 vCPUs (AMD EPYC).", "r²SCAN relaxation of a fault, with single points of it and of the perfect crystal, in the DFT code (28 atoms): 68 s on 16 vCPUs (AMD EPYC).", "HSE06 single points on r²SCAN's structures, in the DFT code (28 atoms): 277 s on 16 vCPUs (Intel Xeon).", "PBEsol search for the perfect crystal's volume, in the DFT code (2 atoms): 4 s on 8 vCPUs (AMD EPYC).", "PBEsol single points on r²SCAN's structures, in the DFT code (28 atoms): 78 s on 16 vCPUs (Intel Xeon).", "LDA search for the perfect crystal's volume, in the DFT code (2 atoms): 4 s on 8 vCPUs (AMD EPYC).", "LDA single points on r²SCAN's structures, in the DFT code (28 atoms): 114 s on 16 vCPUs (Intel Xeon).", "TASK single points on r²SCAN's structures, in the DFT code (28 atoms): 145 s on 16 vCPUs (Intel Xeon)."]}